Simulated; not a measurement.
{"formula": "KMo3O9", "space_group": "C2/m", "property": "the band gap in LAK, TASK, mTASK or HLE17, semilocal stand-ins for a hybrid", "method": {"name": "a meta-GGA made for gaps, starting from the crystal as relaxed in r²SCAN+U (U = 2.7 eV on Mo)", "program": "VASP 6.6.1", "settings": {"functional": "TASK"}, "in_general": "Each meta-GGA is self-consistent on the ground state's structure and magnetic order, without spin–orbit coupling. Against measured gaps, our mean signed errors for s–p semiconductors and for insulators over 4.5 eV were: TASK +0.1 and −0.5 eV, mTASK +0.4 and +0.5, LAK −0.2 and −2.4, HLE17 −0.3 and −1.7, and r²SCAN −0.6 and −2.5. All were low for oxides with empty d shells, and TASK averaged −0.7 in oxides and fluorides. VASP gives the levels, and our own scripts find the band edges. Any check in GPAW calls Libxc through a wrapper of our own for LAK and HLE17, and makes some of its PAW files afresh."}, "values": {"band_gap_in_TASK_in_eV": null, "excess_of_the_least_direct_gap_over_the_band_gap_in_TASK_in_eV": null}, "structure": {"cell": {"a": 14.634, "b": 7.666, "c": 6.409, "beta": 92.4}, "sites": [["K", "4i", 0.1909, 0, 0.8391], ["Mo", "4i", 0.3768, 0, 0.3616], ["Mo", "8j", 0.0604, 0.2399, 0.2665], ["O", "4g", 0, 0.2442, 0], ["O", "4i", 0.0374, 0, 0.2942], ["O", "4i", 0.2763, 0, 0.4856], ["O", "4i", 0.3481, 0, 0.102], ["O", "4i", 0.4609, 0, 0.6943], ["O", "8j", 0.0826, 0.2634, 0.5861], ["O", "8j", 0.1702, 0.2348, 0.1993]], "relaxed_in": "r²SCAN+U (U = 2.7 eV on Mo)", "starting_structure": "a measured one from the Crystallography Open Database"}, "notes_on_the_results": {"notes": ["Band gap in TASK, by VASP, on the structure and in the magnetic order that r²SCAN+U gave: not settled, since the run in r²SCAN from which it starts did not keep the ground state's moments."]}, "run_times": {"this_calculation": ["VASP, r²SCAN starting ground state, with its SCF unconverged, 2 runs (26 atoms, 48 k-points, spin-polarised): 7.9 to 12 min each on 16 vCPUs (AMD EPYC)."]}}